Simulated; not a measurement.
{"formula": "Tl3Tm2ScS6", "space_group": "C2/m", "property": "band gap", "method": {"name": "HSE06, without phonons or spin–orbit coupling, but for the values that name the coupling", "program": "our DFT code", "known_error": "In our tests on six semiconductors with 4f electrons in the core, HSE06's gap was narrower than the measured one, mostly an edge of absorption, by 0.35 eV on average and by up to 0.6."}, "notes": ["Real 4f levels can lie within the gap, and absorb light below it.", "Coordinates of k are in the reciprocal axes of the conventional cell.", "The remaining notes are on the crystal's structure and ground state.", "Tm is calculated as trivalent, with its 4f electrons held in the core, so their moment and levels are left out. Its PAW file is pslibrary's, regenerated with an added f projector that was set by agreement with VASP.", "Tm's empty 4f level may really lie below the conduction band, and narrow the gap.", "The ground state's values with spin–orbit coupling are our DFT code's without it, plus the changes that VASP finds in r²SCAN, since our DFT code can't add it with our PAW files that hold 4f electrons in the core."], "caution": "The crystal's structure or ground state is in some doubt; see the notes after the results.", "structure": {"cell": {"a": 6.756, "b": 11.699, "c": 7.828, "beta": 106.75}, "sites": [["Tl", "2a", 0, 0, 0], ["Tl", "4g", 0, 0.3317, 0], ["Tm", "4h", 0, 0.1666, 0.5], ["Sc", "2d", 0, 0.5, 0.5], ["S", "4i", 0.2405, 0, 0.6945], ["S", "8j", 0.2262, 0.338, 0.6922]], "relaxed_in": "r²SCAN", "starting_structure": "a calculated one from the Alexandria database"}, "values": {"band_gap_eV": 1.68, "gap_type": "indirect", "valence_top_at": "zone-boundary point k = (0, 0, 0.5)", "conduction_bottom_at": "zone-boundary point k = (0, 1, 0)", "least_direct_gap_eV": 2.36, "least_direct_gap_at": "zone-boundary point k = (0, 0, 0.5)", "band_gap_with_spin_orbit_eV": 1.57, "least_direct_gap_with_spin_orbit_eV": 2.16}, "ground_state": {"method": "r²SCAN", "program": "our DFT code", "energy_above_hull_meV_per_atom": 4, "band_gap_eV": 1.41, "band_gap_with_spin_orbit_eV": 1.3, "magnetic_order_without_4f_moments": "none"}, "notes_on_the_results": {"notes": ["The gap with spin–orbit coupling is HSE06's, less the 0.11 eV that the coupling takes from the gap in VASP's r²SCAN on this structure. That is only an estimate, and may be too wide, since VASP's band edges weren't searched for. The least direct gap with it is estimated in the same way. The coupling can't be added in our DFT code, since our PAW files with 4f electrons in the core are only scalar-relativistic.", "The remaining notes are on the crystal's structure and ground state.", "The ground state's band edges weren't searched for again with spin–orbit coupling, so its gap with that may be too wide."]}, "run_times": {"this_property": ["Our DFT code, HSE06 single point with band energies (12 atoms, 48 k-points, bands at 3 k-points): 3.7 min on 16 vCPUs (Intel Xeon)."]}}